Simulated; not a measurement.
{"formula": "C8H30N4O24Sc2", "space_group": "P-1", "property": "spin–orbit splittings at the band edges", "method": {"name": "r²SCAN with spin–orbit coupling", "program": "dft", "known_error": "In our tests on 11 semiconductors with no atom heavier than tellurium, r²SCAN's split-off energies were typically 5% under the measured ones (in Carrier and Wei, arXiv:cond-mat/0403409), while its gaps are usually too narrow, and its spin splittings have had only one test against measurement (Sakano et al., arXiv:1205.3005)."}, "notes": ["The bands, and so the gap, were made self-consistent with spin–orbit coupling, with no atom moved.", "The crystal has an inversion, which with time reversal keeps every level twofold, so no band's spins are split.", "Coordinates of k are in the reciprocal axes of the conventional cell.", "The remaining notes are on the crystal's structure and ground state.", "In a crystal of molecules, the gap in r²SCAN+rVV10 was typically 35 to 45% narrower than by G₀W₀ in our tests."], "values": {"r²SCAN_gap_without_the_coupling_eV": 3.89, "r²SCAN_gap_with_the_coupling_eV": 3.89, "valence_top_at": "near k = (0.25, 0.42, 0.42)", "conduction_bottom_at": "zone-boundary point k = (0.5, 0.5, 0)", "valence_spin_splitting_meV": 0, "valence_spin_splitting_coefficient_α_eV_Å": 0, "conduction_spin_splitting_meV": 0, "conduction_spin_splitting_coefficient_α_eV_Å": 0}, "structure": {"cell": {"a": 7.513, "b": 9.183, "c": 9.665, "alpha": 85.24, "beta": 83.2, "gamma": 69.34}, "sites": [["N", "2i", 0.0321, 0.2437, 0.1277], ["N", "2i", 0.2708, 0.1453, 0.7972], ["H", "2i", 0.0111, 0.6178, 0.1794], ["H", "2i", 0.0993, 0.8565, 0.4059], ["H", "2i", 0.0806, 0.5239, 0.5993], ["H", "2i", 0.1294, 0.7888, 0.5824], ["H", "2i", 0.1826, 0.5979, 0.2663], ["H", "2i", 0.1796, 0.9601, 0.0817], ["H", "2i", 0.2326, 0.3545, 0.3797], ["H", "2i", 0.2634, 0.2596, 0.5465], ["H", "2i", 0.3183, 0.509, 0.6177], ["H", "2i", 0.3697, 0.9139, 0.4648], ["H", "2i", 0.3932, 0.8913, 0.1147], ["H", "2i", 0.3807, 0.3784, 0.8761], ["H", "2i", 0.4122, 0.869, 0.8259], ["H", "2i", 0.4399, 0.7348, 0.7223], ["H", "2i", 0.455, 0.7534, 0.3527], ["Sc", "2i", 0.3039, 0.6524, 0.9945], ["C", "2i", 0.1941, 0.7712, 0.4745], ["C", "2i", 0.222, 0.504, 0.5431], ["C", "2i", 0.2967, 0.3484, 0.4768], ["C", "2i", 0.3863, 0.791, 0.4563], ["O", "2i", 0.0012, 0.8434, 0.9552], ["O", "2i", 0.0893, 0.6192, 0.8662], ["O", "2i", 0.1517, 0.5834, 0.1732], ["O", "2i", 0.1679, 0.1016, 0.7335], ["O", "2i", 0.1679, 0.1968, 0.1967], ["O", "2i", 0.2109, 0.6208, 0.4334], ["O", "2i", 0.2304, 0.2883, 0.8172], ["O", "2i", 0.2838, 0.8624, 0.0984], ["O", "2i", 0.4038, 0.765, 0.8205], ["O", "2i", 0.4212, 0.0488, 0.8427], ["O", "2i", 0.4495, 0.4381, 0.91], ["O", "2i", 0.5014, 0.6966, 0.5603]], "relaxed_in": "r²SCAN+rVV10", "starting_structure": "a measured one from the Crystallography Open Database"}, "ground_state": {"method": "r²SCAN+rVV10", "program": "dft", "energy_above_hull_meV_per_atom": 382, "magnetic_order": "none"}, "notes_on_the_results": {"notes": ["Without the coupling, neither edge is a threefold level that lies clear of the other bands, so no split-off energy is given."]}, "run_times": {"this_property": ["r²SCAN single point, 2 runs (68 atoms): 11 s (18 k-points) and 20 s (72 k-points) on 16 vCPUs.", "r²SCAN single point with band energies, 3 runs (68 atoms, 18 k-points): from 12 s (bands at 30 k-points) to 98 s (bands at 95 k-points) on 16 vCPUs, summing to 2.2 min.", "r²SCAN+SOC single point with band energies (68 atoms, 18 k-points, with a search for the band edges over many further k-points): 40 s on 16 vCPUs (Intel Xeon).", "Together these used 54 vCPU-minutes."]}}